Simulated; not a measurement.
{"formula": "MgSe", "space_group": "F-43m", "property": "point defect", "of": {"defect": "Se vacancy"}, "method": {"name": "DD-RSH-CAM supercell at one k-point, with the atoms held where r²SCAN+rVV10 left them after a search in PBEsol, and corrected for its size", "program": "VASP 6.6.1, with our DFT code for the band gap and the permittivities, and pydefect 0.10.1 for the correction", "known_error": "Seven anion vacancies' levels were 0.2 eV from measured ones on average."}, "notes": ["Charges from +2 to −2 were calculated, in a supercell of 54 atoms whose images lie 12.6 Å apart. There, at one mean-value k-point, away from Γ, VASP relaxed 13 defect structures with PBEsol, and then, with r²SCAN+rVV10, the best at each charge that the defect held. A relaxation stops, often at its first step in the second functional, once it is predicted to gain under 4 meV more in the first or 8 meV in the second, and that gain is counted. One that runs out of steps may have up to 50 meV left. The size correction (after Kumagai and Oba) uses a static permittivity of 6.6.", "The remaining notes are on the crystal's structure and ground state.", "The gap in r²SCAN+rVV10 is typically 20 to 30% too narrow, by our tests."], "caution": "Some of these results are doubtful; see the notes after them.", "values": {"host_band_gap_eV": 4.62, "stable_charges": [2, 0, -1], "further_charges_may_be_stable": true, "transition_levels": [{"charges": "+2/0", "above_valence_band_eV": 2.77, "below_conduction_band_eV": 1.85}, {"charges": "0/-1", "above_valence_band_eV": 4.55, "below_conduction_band_eV": 0.08}]}, "structure": {"cell": {"a": 5.928}, "sites": [["Mg", "4a", 0, 0, 0], ["Se", "4c", 0.25, 0.25, 0.25]], "relaxed_in": "r²SCAN+rVV10", "starting_structure": "a calculated one from the Open Quantum Materials Database"}, "ground_state": {"method": "r²SCAN+rVV10", "program": "our DFT code", "energy_above_hull_meV_per_atom": 24, "magnetic_order": "none"}, "notes_on_the_results": {"notes": ["VASP then ran DD-RSH-CAM on five of the defect's structures and on the perfect cell, with the atoms held. Those are the states that were stable in r²SCAN or might become so, and the hybrid hasn't tested any other charge. The valence-band top is the perfect cell's highest level, moved by r²SCAN's step from its k-point to the true top, and the gap of 4.6 eV is DD-RSH-CAM's by our DFT code. DD-RSH-CAM's share of exact exchange falls from 100% at short range to 24% at long range, which is the inverse of the crystal's electronic permittivity, and is half way between at 0.4 Å.", "As the Fermi level rises through the gap, the defect's charge goes from +2 to 0, then −1. (+2/0) lies 2.77 eV above the valence-band top and 1.85 eV below the conduction-band bottom. It takes more than one electron at once, but there the charge +1 lies 0.02 eV higher, so near that a negative U isn't shown. (0/−1) lies 4.55 eV above the valence-band top and 0.08 eV below the conduction-band bottom.", "Counting from the valence-band top, the study from r²SCAN+rVV10's energies, in HSE06's gap of 3.7 eV, has (+2/+1) at 1.92 eV; (+1/0) at 1.98 eV. That puts (+2/+1) 1.75 eV and (+1/0) 1.69 eV below HSE06's conduction-band bottom.", "At a charge of +2, its 4 nearest Mg (at first 2.57 Å away) move about 0.65 Å outwards. At a charge of 0, its 4 nearest Mg (at first 2.57 Å away) move about 0.25 Å inwards. At a charge of −1, with one unpaired electron and 39% of the atoms' spin on two Mg, its 4 nearest Mg (at first 2.57 Å away) move about 0.4 Å inwards.", "The level (0/−1) lies so near the conduction-band bottom that the charge −1 may not be stable.", "The remaining notes are on the crystal's structure and ground state.", "The crystal lies 24 meV per atom above another structure of this formula, a measured one (COD 9008673) in space group Fm-3m."]}, "run_times": {"this_property": ["Our DFT code, r²SCAN DFPT permittivity and Born charges with their ground state (2 atoms, 6×6×6 k-mesh, further k-points of its own for the field's response): 4 s on 4 vCPUs (AMD EPYC).", "Our DFT code, RPA@r²SCAN dielectric matrix at one q-point with its ground state (2 atoms, 2×2×2 k-mesh, 468 empty bands, 150 eV screening cutoff): 2 s on 4 vCPUs (AMD EPYC).", "Our DFT code, DD-RSH-CAM single point (2 atoms, 5×5×5 k-mesh): 3 s on 16 vCPUs (AMD EPYC).", "Our DFT code, DD-RSH-CAM's screened stand-in single point with band energies (2 atoms, 5×5×5 k-mesh, bands at 2 k-points): 13 s on 16 vCPUs (Intel Xeon).", "Our DFT code, r²SCAN single point, 2 runs (2 atoms): 3 s (9×9×9 k-mesh) and 4 s (6×6×6 k-mesh) on 4 vCPUs (AMD EPYC).", "Our DFT code, r²SCAN single point with band energies, 2 runs (2 atoms, 6×6×6 k-mesh): 3 s (bands at 45 k-points) and 5 s (bands at 2 k-points) on 4 vCPUs (AMD EPYC).", "Our DFT code, HSE06 single point with band energies (2 atoms, 5×5×5 k-mesh, bands at 2 k-points): 7 s on 16 vCPUs (AMD EPYC).", "Our DFT code, r²SCAN single point with band energies (2 atoms, 7×7×7 k-mesh, bands at 4 k-points): 3 s on 4 vCPUs (Intel Xeon 6975P-C).", "Our DFT code, r²SCAN DFPT Γ-point phonons, permittivity and Born charges with their ground state (2 atoms, 6×6×6 k-mesh, further k-points of its own for the field's response): 8 s on 4 vCPUs (Intel Xeon Platinum 8488C).", "pydefect, finite-size charge corrections, 18 runs: 2 to 4 s each on 4 vCPUs (AMD EPYC), summing to 46 s.", "Its runs, timed or not, include those on the perfect crystal, and the semilocal search for the defect's structures."]}}